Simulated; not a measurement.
{"formula": "ScCoC2", "space_group": "P4/nmm", "property": "Seebeck coefficient against doping and temperature", "of": {"carriers": "holes"}, "method": {"name": "Boltzmann equation at a constant relaxation time, on HSE06's bands with spin–orbit coupling, as our own script fitted them to its levels and r²SCAN's", "program": "The DFT code and BoltzTraP2 26.3.1", "known_error": "In our tests on five undoped semimetals at 300 K, it had the wrong sign in two, and missed the measured coefficients by 8 to 79 μV/K, while it gave another, Fe₂VAl, a false gap of about 1 eV. In later tests with the DFT code on ScAs and WSi₂, whose bands overlap by over 1 eV, it had the right signs, and missed their small coefficients by up to 7 μV/K. Our only test on a doped crystal whose bands overlap by over 0.1 eV in r²SCAN was Cu₃SbSe₄, which is really a semiconductor, and there it missed measured coefficients by up to 370 μV/K."}, "notes": ["Each mass is that of one parabolic band with as many holes and the same conductivity or Seebeck coefficient. Those are of the holes alone, and count the undoped crystal's own among them.", "The values without an axis are for grains of all orientations side by side.", "While one sign of carrier conducts, the coefficient depends on how the relaxation time changes with energy, and not on its length. The second set of values has scattering in proportion to the density of states, which in doped crystals missed measurements by more, nearly always falling short, and sometimes had the wrong sign. Among undoped semimetals it had the measured sign in CoSi, NbP, NbAs, TaAs and ScAs, but on r²SCAN's bands not in Fe₂VAl.", "Doping only moves the Fermi level in the static crystal's bands, which is crude at 10²¹ per cm³. Phonon drag and polarons are left out, and whether the crystal can be so doped or so heated isn't calculated.", "The remaining notes are on the crystal's structure and ground state.", "A real form can lie above another if it is made at high pressure or temperature. DFT can also misrank two forms, as r²SCAN puts rutile above anatase, and hcp Co above bcc.", "r²SCAN puts the magnetic metals Cr, Fe and Co too low in energy beside many of their compounds, so one that has been made can seem unstable, most of all where that element is among its competing phases."], "caution": "Some of these results are doubtful; see the notes after them.", "values": {"seebeck_coefficient_microvolt_per_K": null}, "structure": {"origin_choice": 2, "cell": {"a": 3.339, "c": 7.173}, "sites": [["Sc", "2c", 0.25, 0.25, 0.3459], ["Co", "2a", 0.75, 0.25, 0], ["C", "2c", 0.25, 0.25, 0.6533], ["C", "2c", 0.25, 0.25, 0.8502]], "relaxed_in": "r²SCAN", "starting_structure": "a calculated one from the Materials Project"}, "ground_state": {"method": "r²SCAN", "program": "dft", "energy_above_hull_meV_per_atom": 9, "magnetic_order": "none"}, "notes_on_the_results": {"notes": ["The fit to HSE06's levels misses by more than our check allows. So the figures are only a guide, and aren't counted as this crystal's values.", "The bands are r²SCAN's, corrected by a fit to HSE06's own levels at 101 k-points. Near the edges the fit misses a point that is left out of it by about 48 meV, on average.", "The bands have an overlap of 1.39 eV, against an overlap of 0.93 eV in r²SCAN with spin–orbit coupling. A narrow gap or an overlap can change much with the method, and these results with it.", "Within 0.3 eV of their top, the valence bands have maxima at a point near k = (0.08, 0.06, 0.5) (4 valleys) and at a point near k = (0, 0, 0.05) (2 valleys, 0.19 eV lower). Here k is in the reciprocal axes of the conventional cell. Near the conduction band's bottom the fit misses one of HSE06's own levels by 61 meV. Valleys with a barrier of under 15 meV between them count as one.", "BoltzTraP2 interpolated the bands from 783 k-points that symmetry leaves distinct, and misses further points in and around the overlap by about 11 meV.", "If the real crystal has a gap, even HSE06 may leave it too narrow or closed, since the structure was relaxed without one, which can move the bonds that set it.", "The undoped crystal's own electrons and holes change the coefficient by 10 μV/K or more up to 10²⁰ per cm³ at 300 K, up to 10²⁰ at 600 K and up to 10²⁰ at 900 K, and the second set's often at heavier doping and lower temperature too. Those values, of which some even have their sign reversed, hang on the overlap, and on giving electrons and holes the same relaxation time.", "The undoped values hang on the overlap, and the coefficient above all on the assumption that electrons and holes have the same relaxation time.", "The highest power factor is sought among the dopings of 10¹⁷ to 10²¹ per cm³ that give the coefficient the carriers' own sign, and leave the Fermi level within 0.5 eV of the overlap. At 300, 600 and 900 K it is still rising at one of those limits. At 300, 600 and 900 K its coefficient is under 100 μV/K in size, so the carriers' own conduction of heat would leave a poor thermoelectric.", "The remaining notes are on the crystal's structure and ground state.", "Another structure of this formula, one built by analogy with a form of LuCoC₂, in space group Amm2, lies 7 meV per atom below the crystal."]}, "run_times": {"this_property": ["r²SCAN+SOC single point with band energies, 11 runs (8 atoms, 576 k-points): from 8 s (bands at 15 k-points) to 14 s (bands at 131 k-points) on 16 vCPUs (AMD EPYC), summing to 2.1 min.", "Gaussian-process model of a hybrid's correction to the bands, 5 runs: 2 to 3 s each on 4 vCPUs, summing to 12 s.", "HSE06+SOC single point with band energies, 4 runs (8 atoms, 64 k-points, light settings): from 4.7 min (bands at 20 k-points) to 6.0 min (bands at 26 k-points) on 16 vCPUs (AMD EPYC), summing to 20 min.", "BoltzTraP2, band interpolation and Boltzmann transport (8 atoms, 12 bands, 783 irreducible k-points): 38 s on 4 vCPUs (Intel Xeon).", "BoltzTraP2, band interpolation and search for valleys (8 atoms, 12 bands, 783 irreducible k-points): 30 s on 4 vCPUs (Intel Xeon).", "Together these used 6.1 vCPU-hours."]}}